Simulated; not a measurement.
{"subject": "Segregation of Al in place of Ni to the coincidence interface of NiAl(110) with Ta-terminated WC-type TaN(0001)", "series": ["Guests in place of Ni at the coincidence interface of NiAl(110) with Ta-terminated WC-type TaN(0001), in which the guest changes", "Al in place of Ni at the interfaces of NiAl (CsCl type), in which the other material or the faces that meet changes"], "method": "Plane-wave PAW r²SCAN, at a cutoff of 510 eV, with no spin–orbit coupling, zero-point energy or entropy. The periodic cell has 296 sites and one guest for every 1.51 nm² of the interface, 11.8 Å from its images. Its size is fixed, and its second interface, whose atoms are held, is 12.5 Å away across the NiAl. The learned potential PET-MAD proposed forms at the interface from 104 starts. r²SCAN relaxed 7 of those forms, mostly the likeliest to be lowest. The perfect crystal, in a cell of 128 sites, was searched likewise. A guest beside a vacancy wasn't tried, and a large one may lie lower there. Nor was it tried on the sites of the TaN or inside that, where it may lie lower. Relaxations ran to 0.015 eV/Å, looser than the program's default, on 3 k-points with a Gaussian smearing of 0.25 eV. Each energy is a single point on 17 k-points, at a smearing of 0.15 eV, with a search for lower electronic states, extrapolated to no smearing. In those the program solves a few k-points and interpolates to the rest, which isn't its default, and the search's trials take a coarser mesh. The other cells' meshes are about as dense. The other methods are such single points on r²SCAN's lowest structures, scaled to their own volume of NiAl: PBEsol (480 eV, lengths × 0.9993) and RPBE (480 eV, lengths × 1.0186). Neighbours are an element's atoms up to 1.25 times as far as its nearest. A Bader charge is left out where the program warned that the basins are ill-defined. A segregation energy is a form's energy less that of the guest's lowest form in the perfect crystal, so a negative one means that the interface binds it. Whether the guest would dissolve or precipitate isn't tested.", "known_errors": "In our tests on 6 cases at interfaces, twice the area moved the lowest segregation energy by 0.04 eV on average (8% of the mean size, and at most 0.11 eV), and the change in the work of separation by 0.07 eV on average (8% of the mean size, and at most 0.18 eV). Harder searches on other potentials found a form over 0.05 eV lower, in the bulk or at the interface, in none of 20 random cases, and on the faces in 4 of 20. None of those tests had a compound wire or SiO2. ", "lab_check": "Too few measurements could be compared to pass or fail our segregation energies at interfaces. Against the only one, a loosely measured enthalpy at Al's interface with Al₂O₃, r²SCAN bound the guest too weakly, by 57% of the measured size.", "clean_interface": {"method": "r²SCAN", "surface_cells_of_wire_and_partner": [13, 20], "angle_between_their_shortest_lattice_vectors_deg": 16.1, "wire_strain_percent": 0, "partner_principal_strains_percent": [1.5, -0.6], "wire_thickness_A": 12.5, "partner_thickness_A": 11.0, "wire_atoms_in_a_full_layer": 26, "wire_atoms_added_at_the_interface": 0, "wires_outer_layers": [{"atoms": 26, "spacing_from_the_partners_first_layer_A": 2.31}], "pairs_across_the_interface": {"Al-N": {"shortest_A": 3.79}, "Al-Ta": {"shortest_A": 2.63, "within_3.49_A": {"pairs_per_nm2": 24.5, "mean_A": 2.92}}, "Ni-N": {"shortest_A": 3.62}, "Ni-Ta": {"shortest_A": 2.47, "within_3.53_A": {"pairs_per_nm2": 26.5, "mean_A": 2.9}}}, "work_of_separation_J_m2": 4.13, "work_of_parting_one_layer_within_the_wire_J_m2": 3.11, "found_by": "learned potentials' searches over translations and the number of the wire's formula units, with the lowest forms relaxed in r²SCAN. The orientation and termination were chosen, and the interface was kept sharp."}, "in_the_perfect_crystal": [{"form": "in place of Ni", "r²SCAN": {"site_without_the_guest": {"neighbours": "8 Al at a mean 2.48 Å and 6 Ni at a mean 2.86 Å", "Voronoi_volume_A3": 11.7}, "guest_to_neighbours_A": {"Al": [2.6, 2.6, 2.6, 2.6, 2.6, 2.6, 2.6, 2.6], "Ni": [2.8, 2.8, 2.8, 2.8, 2.8, 2.8]}, "guest_Voronoi_volume_A3": 12.7, "largest_move_of_the_host_A": 0.12, "guest_Bader_charge_e": 0.04}}], "at_the_interface": [{"form": "in place of Ni, 1.1 Å from the plane", "such_places_per_nm2": 0.66, "r²SCAN": {"site_without_the_guest": {"neighbours": "6 Al at a mean 2.55 Å, 3 Ni at a mean 2.63 Å and 3 Ta at a mean 2.88 Å", "Voronoi_volume_A3": 12.8}, "guest_to_neighbours_A": {"Ni": [2.43, 2.44, 2.81], "Al": [2.58, 2.61, 2.67, 2.67, 2.8, 2.94], "Ta": [2.65, 2.75, 3.1]}, "guest_Voronoi_volume_A3": 13.8, "largest_move_of_the_host_A": 0.21, "segregation_energy_eV": -0.95}}, {"form": "in place of Ni, 1.1 Å from the plane", "such_places_per_nm2": 0.66, "r²SCAN": {"site_without_the_guest": {"neighbours": "6 Al at a mean 2.51 Å, 3 Ni at a mean 2.78 Å and 3 Ta at a mean 2.85 Å", "Voronoi_volume_A3": 12.9}, "guest_to_neighbours_A": {"Ni": [2.44, 2.79, 3.03], "Al": [2.61, 2.62, 2.65, 2.66, 2.71, 2.77], "Ta": [2.73, 2.77, 2.84]}, "guest_Voronoi_volume_A3": 14.0, "largest_move_of_the_host_A": 0.23, "segregation_energy_eV": -0.92}}, {"form": "in place of Ni, 1.0 Å from the plane", "such_places_per_nm2": 0.66, "r²SCAN": {"site_without_the_guest": {"neighbours": "6 Al at a mean 2.58 Å, 3 Ni at a mean 2.66 Å and 3 Ta at a mean 2.84 Å", "Voronoi_volume_A3": 13.0}, "guest_to_neighbours_A": {"Ni": [2.43, 2.49, 2.82], "Al": [2.58, 2.66, 2.67, 2.68, 2.78, 2.9], "Ta": [2.65, 2.75, 3.18]}, "guest_Voronoi_volume_A3": 13.9, "largest_move_of_the_host_A": 0.19, "segregation_energy_eV": -0.87}}, {"form": "in place of Ni, 1.0 Å from the plane", "such_places_per_nm2": 0.66, "r²SCAN": {"site_without_the_guest": {"neighbours": "6 Al at a mean 2.54 Å, 4 Ni at a mean 2.89 Å and 3 Ta at a mean 2.78 Å", "Voronoi_volume_A3": 13.1}, "guest_to_neighbours_A": {"Ni": [2.46, 2.79, 2.91], "Al": [2.64, 2.65, 2.65, 2.67, 2.73, 2.78], "Ta": [2.74, 2.76, 2.83]}, "guest_Voronoi_volume_A3": 14.1, "largest_move_of_the_host_A": 0.24, "segregation_energy_eV": -0.83}}, {"form": "in place of Ni, 1.1 Å from the plane (the roomiest site)", "such_places_per_nm2": 0.66, "r²SCAN": {"site_without_the_guest": {"neighbours": "6 Al at a mean 2.55 Å, 3 Ta at a mean 2.85 Å and 4 Ni at a mean 2.88 Å", "Voronoi_volume_A3": 13.4}, "guest_to_neighbours_A": {"Al": [2.55, 2.61, 2.66, 2.72, 2.76, 2.78], "Ta": [2.69, 2.72, 3.09], "Ni": [2.69, 2.73, 2.85, 3.13]}, "guest_Voronoi_volume_A3": 14.4, "largest_move_of_the_host_A": 0.27, "segregation_energy_eV": -0.63}}, {"form": "in place of Ni, 1.1 Å from the plane", "such_places_per_nm2": 0.66, "r²SCAN": {"site_without_the_guest": {"neighbours": "6 Al at a mean 2.51 Å, 3 Ta at a mean 2.85 Å and 3 Ni at a mean 2.85 Å", "Voronoi_volume_A3": 13.1}, "guest_to_neighbours_A": {"Ni": [2.55, 2.68, 3.11], "Al": [2.58, 2.61, 2.62, 2.68, 2.7, 2.76], "Ta": [2.61, 2.86, 3.13]}, "guest_Voronoi_volume_A3": 14.2, "largest_move_of_the_host_A": 0.23, "guest_Bader_charge_e": 0.43, "segregation_energy_eV": -0.58}}, {"form": "in place of Ni, 3.3 Å from the plane (the tightest site)", "such_places_per_nm2": 0.66, "r²SCAN": {"site_without_the_guest": {"neighbours": "8 Al at a mean 2.48 Å and 6 Ni at a mean 2.86 Å", "Voronoi_volume_A3": 11.6}, "guest_to_neighbours_A": {"Al": [2.57, 2.57, 2.58, 2.59, 2.6, 2.61, 2.61, 2.67], "Ni": [2.59, 2.68, 2.71, 2.79, 2.91, 3.1]}, "guest_Voronoi_volume_A3": 12.6, "largest_move_of_the_host_A": 0.28, "segregation_energy_eV": 0.16}}], "lowest_form": {"segregation_energy_eV": {"r²SCAN": -0.95, "PBEsol": -0.96, "RPBE": -0.94}, "agreement": "The methods agree on the sign. In r²SCAN, PBEsol and RPBE the interface binds the guest. They span 0.02 eV, or 2% of the largest."}, "cohesion": {"method": "The cell is parted between its two materials by 13 Å of vacuum, with a dipole correction, and relaxed. The change in the work of separation is the guest's energy on the faces less that in its lowest form at the interface (Rice and Wang's measure), so a positive one strengthens it and a negative one embrittles it. This is ideal brittle parting, with no plasticity, and it matters only as far as the guest gathers there. r²SCAN relaxed 4 of the potential's forms on the faces. The two materials stay joined at the cell's second interface.", "lab_check": "This sort missed its lab check, of the sign of a guest's effect on adhesion. With the guest in the lowest form that counted on either face, r²SCAN (in some cases r²SCAN+rVV10) had the right sign in 12 of 13 cases where it lowers a measured adhesion, and in 6 of 11 where it raises one (3 of 11 before we found values on oxides' faces unsound, and stopped counting them). With the guest kept on the wire's face those were 9 of 13 and 9 of 11. Most of the measurements are loose, and a bare face can be far more reactive than a real one.", "doubts": ["Some of these results are doubtful; see the notes after them."], "with_the_guest_on_the_face_of_the_wire": {"form": "in place of Ni, 0.3 Å beyond the outermost plane of the face of NiAl", "r²SCAN": {"site_without_the_guest": {"neighbours": "6 Al at a mean 2.46 Å and 4 Ni at a mean 2.83 Å"}, "guest_off_that_site_A": 0.52, "guest_to_neighbours_A": {"Al": [2.64, 2.65, 2.65, 2.66, 2.82, 2.83], "Ni": [2.72, 2.73, 3.21, 3.21]}, "largest_move_of_the_host_A": 0.18, "guest_Bader_charge_e": 0.07, "change_in_work_function_eV": -0.07, "segregation_energy_eV": -1.25}, "change_in_work_of_separation_eV_per_guest": {"r²SCAN": -0.3, "PBEsol": -0.32, "RPBE": -0.18}, "at_this_coverage": {"r²SCAN": {"J_m2": -0.03, "percent_of_the_clean_work": -0.8}}, "agreement": "The methods agree on the sign. In r²SCAN, PBEsol and RPBE it lowers the work of separation of the interface. They span 0.14 eV, or 44% of the largest."}, "with_the_guest_on_the_face_of_the_other_material": {"form": "2.0 Å beyond the outermost plane of the face of TaN, with one Ni site left empty on the other face", "r²SCAN": {"site_without_the_guest": {"neighbours": "6 Al at a mean 2.46 Å and 4 Ni at a mean 2.83 Å"}, "guest_to_neighbours_A": {"Ta": [2.69, 2.69, 2.7]}, "largest_move_of_the_host_A": 0.13, "guest_Bader_charge_e": -0.11, "change_in_work_function_eV": -0.26, "segregation_energy_eV": -1.01}, "change_in_work_of_separation_eV_per_guest": {"r²SCAN": -0.06, "PBEsol": 0.1, "RPBE": 0.06}, "at_this_coverage": {"r²SCAN": {"J_m2": -0.01, "percent_of_the_clean_work": -0.2}}, "agreement": "The methods disagree on the sign. In r²SCAN it lowers the work of this parting, which isn't the easiest. In PBEsol and RPBE it raises the work of this parting, which isn't the easiest. They span 0.16 eV, or 160% of the largest."}, "notes_on_the_results": {"doubts": ["In r²SCAN, on the faces, the cell without the guest is magnetic, which may be an artefact.", "The clean NiAl parts more easily within itself, so this isn't where the joint would break, and its own atoms may also gain by staying on the other face."]}}, "structure": {"about": "The lowest form at the interface, relaxed in r²SCAN, in Å, from the guest outwards. The interface is normal to z.", "cell": [[-8.591, 8.099, 0.0], [-5.727, -12.149, 0.0], [-0.058, 0.435, 23.472]], "atoms": "Al 0.00 0.00 0.00; Ni 2.41 -0.35 0.05; Ni -2.42 -0.16 -0.18; Al 1.73 1.82 -0.55; Al -1.40 2.20 -0.09; Ta 0.83 -1.17 2.23; Al -1.16 -2.39 -0.29; Al -1.29 -0.30 -2.32; Ta -1.38 0.83 2.23; Al 1.57 -0.31 -2.30; Ni 0.07 1.74 -2.21; Al 1.46 -2.54 -0.15; Ta 1.52 1.70 2.10; Ni 0.16 -2.37 -2.31; Ta -2.12 -1.94 2.17; N -0.87 -0.75 3.65; Ni 0.58 3.80 -0.03; Ni -2.70 1.76 -2.15; N 2.02 0.07 3.62; N -0.16 2.10 3.61; Ni -2.68 -2.27 -2.26; Ni 3.12 1.70 -2.38; Ni 0.16 -0.27 -4.29; Ni 2.89 -2.36 -2.18; Ta 3.74 -0.31 2.17; Ta -0.70 3.71 2.17; Ta 0.10 -3.93 2.12; Al -3.97 -2.05 -0.17; Al -4.20 1.66 -0.14; Al -1.26 3.80 -2.17; Ni 0.06 -4.59 -0.29; Al 4.42 1.32 -0.13; Al -4.15 -0.25 -2.15; Al 1.64 3.78 -2.26; Ta -4.19 0.02 2.16; Al 4.21 -2.14 -0.12; Al -1.31 1.74 -4.23; N 1.30 -2.76 3.65; Ni 3.16 3.56 0.00; Ta 2.97 -3.14 2.19; Al 1.58 1.73 -4.28; N -3.02 1.28 3.65; Al 4.39 -0.37 -2.19; Ni -2.72 -4.13 -0.28; Ni -2.98 3.99 -0.04; Ta -3.49 2.91 2.20; Al -1.27 -2.33 -4.30; Ni -2.74 -0.32 -4.24; Al -1.31 -4.35 -2.30; Al 1.58 -2.33 -4.29; Al 1.54 -4.42 -2.22; Ni 3.01 -0.29 -4.28; Ta 0.81 -1.14 5.06; Ta -1.34 0.88 5.06; N -1.59 -3.58 3.60; Ni 2.90 -4.51 -0.05; N 2.71 2.92 3.62; N -3.75 -1.56 3.64; Ta 2.23 4.51 2.17; Ta 1.52 1.70 5.03; Ta 4.41 2.56 2.23; Ni 0.15 3.75 -4.23; Al -1.16 5.60 -0.14; Ni -5.71 -0.26 -0.01; Ta -2.06 -1.96 5.05; N 4.16 -1.94 3.66; Ta -2.80 -4.83 2.10; N -2.31 4.13 3.64; Al -4.22 3.74 -2.13; Ta -5.01 -2.77 2.19; Ni 0.15 -4.36 -4.30; N 0.55 4.92 3.62; Al 1.64 5.92 -0.18; Al -4.17 1.71 -4.18; N 4.87 0.91 3.66; Al 4.43 3.71 -2.19; Ni 0.23 5.78 -2.19; Ni -2.76 3.75 -4.14; Ta 3.67 -0.32 5.06; Ta -0.63 3.72 5.05; Al -4.14 -4.30 -2.23; Al -4.17 -2.32 -4.22; Ni -5.56 -2.31 -2.15; Al -1.26 -0.33 -6.26; Ta 0.09 -3.97 5.04; Ni 5.83 1.63 -2.14; Ni 3.04 3.73 -4.28; Al 4.48 1.71 -4.31; Al 4.41 -2.34 -4.17; Ni 0.12 1.73 -6.28; Al 1.58 -0.31 -6.33; Al -1.49 -6.39 -0.29; Ta -4.21 0.07 5.07; N -0.87 -0.74 6.49; Ta 2.96 -3.16 5.07; N 0.60 -5.58 3.62; Ni -2.72 -4.34 -4.30; Ni -2.76 5.76 -2.09; Al 1.31 -6.59 -0.22; Ni 2.98 -4.37 -4.22; Ni 0.17 -2.36 -6.34; Ta -2.80 5.76 2.18; Ta 2.30 -5.98 2.18; N 2.00 0.08 6.49; Ni 0.05 -6.40 -2.29; Ta -3.49 2.91 5.07; N -0.15 2.11 6.49; Ta 0.06 6.55 2.17; N -5.86 0.48 3.63; N 3.44 -4.77 3.65; Ni 3.00 5.81 -2.32; Ni -5.61 -0.32 -4.16; Ni -2.73 1.67 -6.22; Ta 2.23 4.53 5.04; Ta 4.38 2.51 5.07; Ta -0.56 -6.80 2.16; N 1.28 -2.76 6.50; Ni 5.87 -0.34 -4.18; Al -1.30 5.76 -4.16; N -4.46 -4.39 3.62; Ni 3.01 1.72 -6.35; Ni -2.74 -2.34 -6.27; N -3.02 1.29 6.51; Ni 3.03 -2.33 -6.26; Al -1.33 3.73 -6.18; Al 1.57 5.77 -4.27; Ni 2.95 -6.41 -2.16; Al 1.56 3.72 -6.27; Ta -2.77 -4.79 5.03; Al -4.18 -0.32 -6.21; N -1.58 -3.57 6.48; Ta -4.92 -2.76 5.06; N 2.71 2.92 6.49; N -3.73 -1.54 6.50; Al 4.44 -0.29 -6.26; N -2.29 -6.41 3.61; Al -1.30 -4.37 -6.33; Al -1.30 -6.38 -4.32; Al 1.56 -6.39 -4.25; Al 1.59 -4.36 -6.31; N -6.60 -2.34 3.66; Ni 0.29 7.92 -0.06; N 4.15 -1.95 6.51; Ni -2.53 7.58 -0.10; N -1.58 6.97 3.64; N -2.30 4.13 6.51; Ta 0.80 -1.13 7.93; Ta -1.34 0.89 7.92; Ta -2.77 5.75 5.07; Al -1.24 7.77 -2.14; Ta 2.24 -5.99 5.06; N 4.86 0.88 6.51; N 0.57 4.94 6.50; Ta 1.52 1.71 7.92; Ta 0.09 6.55 5.06; Al -4.16 3.73 -6.20; Ni 0.11 -0.41 -8.37; Ta -2.06 -1.94 7.93; Ni 0.12 5.74 -6.21; Ta -0.62 -6.80 5.04; Al -1.32 1.64 -8.30; N 0.57 -5.59 6.49; Al 4.45 3.74 -6.32; Ni -0.05 -8.59 -0.02; Ni -2.68 -0.38 -8.18; Al 1.51 1.65 -8.34; Al -4.17 -4.37 -6.24; Ni -5.62 -2.33 -6.21; Ta 3.66 -0.33 7.94; Al -1.33 -2.42 -8.33; N 3.43 -4.78 6.51; N -5.87 0.48 6.51; Ni 5.89 1.71 -6.29; Ta -0.62 3.73 7.94; Al 1.64 -2.35 -8.35; Al 1.51 -8.46 -2.15; Ni 0.13 7.80 -4.22; Ta 0.09 -3.97 7.93; Ni -2.74 5.77 -6.18; Ni 3.06 -0.28 -8.35; Ni 0.14 -6.35 -6.33; Ni 0.02 3.68 -8.20; N -4.44 -4.38 6.49; Ta -4.21 0.08 7.97; Ni 2.99 5.73 -6.31; Ta 2.95 -3.17 7.95; Ta -2.09 8.60 2.19; Ta -3.49 2.91 7.95; N -0.13 -8.42 3.65; Ta 1.52 -8.82 2.18; Al -4.10 1.73 -8.25; Ni 0.12 -8.38 -4.21; N -2.29 -6.40 6.48; N -0.86 -0.71 9.33; Ni -2.74 3.76 -8.18; Ta 4.38 2.51 7.94; Ta 2.24 4.54 7.94; Ni 3.01 -6.39 -6.25; Ni 0.15 -4.38 -8.38; N 1.98 0.09 9.34; N -6.59 -2.36 6.51; Al -4.22 -2.38 -8.25; N -0.13 2.12 9.34; Ni 2.95 3.71 -8.34; Al 4.47 1.77 -8.35; Ta -2.77 -4.78 7.92; N -1.58 6.96 6.51; Al 4.47 -2.27 -8.27; Ta -4.92 -2.76 7.95; Ni -2.82 -4.42 -8.31; N 1.28 -2.76 9.36; Ni 3.11 -4.33 -8.29; Al -1.25 9.80 -0.14; Ni -5.65 -0.30 -8.15; N -3.01 1.30 9.37; Al -1.30 7.78 -6.20; Al -1.32 5.76 -8.20; N -1.57 -3.56 9.34; Ni 5.93 -0.26 -8.23; Al 1.53 5.68 -8.29; N 2.73 2.91 9.36; Ta -2.06 8.59 5.07; Ta -2.77 5.74 7.96; Ta 2.23 -6.00 7.95; N -3.71 -1.55 9.39; Ta 1.52 -8.82 5.07; Ta 0.09 6.56 7.96; N 4.13 -1.96 9.38; Ta -0.63 -6.81 7.93; Al -1.33 -0.73 -10.36; Al 1.62 -0.32 -10.34; N -2.29 4.12 9.38; Al 1.54 -8.39 -6.21; Ni -0.07 1.51 -10.46; N 4.84 0.87 9.36; Al 1.63 -6.33 -8.32; Al -1.33 -6.40 -8.36; N 0.60 4.95 9.37; N -0.15 -8.42 6.50; Ni 0.35 -2.56 -10.39; Al -1.31 9.81 -4.18; Al -4.20 -0.31 -9.96; Ni -2.62 1.39 -10.46; Ta -1.32 0.95 10.76; Ta 0.78 -1.12 10.80; N 0.55 -5.59 9.35; Al 1.31 3.52 -10.28; Al -1.51 3.66 -10.23; Ni 2.91 1.76 -10.47; Ta 1.51 1.71 10.80; Al -7.00 -2.30 -8.27; N 3.42 -4.80 9.38; N -5.89 0.48 9.39; Ni 3.16 -2.20 -10.42; Ta -1.99 -1.94 10.82; N -4.44 -4.37 9.36; Ni -3.23 -2.40 -10.51; Ni 0.15 7.74 -8.20; Al -1.46 -4.23 -10.35; Al 4.63 -0.03 -10.31; Ta 3.58 -0.34 10.81; Al 1.73 -4.52 -10.34; Ta -0.56 3.74 10.81; Ta 0.06 -3.96 10.81; N -2.29 -6.39 9.35; Ni 0.02 5.51 -10.21; Ta 2.92 -3.18 10.82; Ta -4.19 0.08 10.88; N -6.59 -2.37 9.36; Ta -3.48 2.89 10.83; Al -4.07 3.93 -10.30; N -1.59 6.95 9.39; Ni 0.19 -8.35 -8.34; Ni -5.12 1.83 -10.49; Al 4.41 3.69 -10.34; Ta -2.06 8.57 7.95; Ta 4.39 2.45 10.83; Ta 2.30 4.55 10.81; Ta 1.52 -8.84 7.94; Ni -5.70 -2.15 -10.40; Al -4.24 -4.57 -10.32; Ta -2.77 -4.75 10.80; Ni 0.00 -6.21 -10.41; Ni -2.67 6.03 -10.24; Ni 6.11 1.90 -10.37; Ni 2.92 5.60 -10.43; Ta -4.90 -2.74 10.83; Ta 2.15 -6.02 10.84; Ta -2.79 5.69 10.88; N -0.15 -8.44 9.36; Ta 0.10 6.61 10.88; Ta -0.63 -6.81 10.81; Al -1.11 7.83 -10.20; Al 1.63 -8.06 -10.33; Ta -2.15 8.58 10.83; Ta 1.51 -8.90 10.79"}, "run_times": ["relaxations with the learned potential PET-MAD, which propose the guest's sites, 3 runs (128 to 296 atoms): 72 to 1,078 s each on 16 vCPUs (AMD EPYC, Intel Xeon).", "r²SCAN relaxation, 2 runs (128 atoms): 128 to 188 s each on 8 vCPUs (AMD EPYC).", "r²SCAN single point, with a search for lower electronic states, in the DFT code, 12 runs (128 to 296 atoms): 36 to 715 s each on one H200.", "r²SCAN single point, with a search for lower electronic states, in the DFT code (128 atoms): 306 s on 16 vCPUs (AMD EPYC).", "PBEsol stresses of the perfect crystal, for its lattice, in the DFT code (2 atoms): 5 s on 16 vCPUs (AMD EPYC).", "PBEsol single point, with a search for lower electronic states, in the DFT code, 7 runs (128 to 296 atoms): 19 to 100 s each on one H200.", "RPBE stresses of the perfect crystal, for its lattice, in the DFT code (2 atoms): 7 s on 16 vCPUs (AMD EPYC).", "RPBE single point, with a search for lower electronic states, in the DFT code, 6 runs (128 to 296 atoms): 22 to 216 s each on one H200.", "RPBE single point, with a search for lower electronic states, in the DFT code (128 atoms): 23 s on one H100.", "r²SCAN relaxation, 8 runs (296 atoms): 691 to 985 s each on 16 vCPUs (AMD EPYC).", "r²SCAN relaxation, 7 runs (296 atoms): 25 to 33 s each on one H200."]}